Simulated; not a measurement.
{"formula": "Ta5VRh2", "space_group": "P-4m2", "property": "electric field gradients and quadrupole couplings", "method": {"name": "r²SCAN", "program": "dft", "known_error": "In our tests on 74 crystals, 83 quadrupole couplings of various elements lay typically 10% from the measured ones, and within 25% four times in five, though small ones can be far off."}, "notes": ["The gradients are for atoms at rest. Vzz is the tensor's principal value of largest size. A coupling is the size of eQVzz/h, for the isotope's tabulated quadrupole moment Q (Stone, IAEA, INDC(NDS)-0833, 2021). A site's number counts its element's sites in the structure's order.", "Spin–orbit coupling is left out, which can move the gradients at and beside Ta. In our tests it moved some heavy elements' by next to nothing, and Bi's in Bi₂Se₃ by over half."], "caution": "Some of these results are doubtful; see the notes after them.", "structure": {"cell": {"a": 5.106, "c": 5.034}, "sites": [["Ta", "1a", 0, 0, 0], ["Ta", "4k", 0.2496, 0.5, 0.2528], ["V", "1d", 0, 0, 0.5], ["Rh", "2g", 0, 0.5, 0.7502]], "relaxed_in": "r²SCAN", "starting_structure": "a calculated one from the Open Quantum Materials Database"}, "values": {"sites": {"Ta1": {"Vzz_1e21_V_per_m2": 18.1, "asymmetry": 0.0, "isotope": "181Ta", "quadrupole_coupling_size_MHz": 1387, "highest_NQR_line_MHz": 297}, "Ta2": {"Vzz_1e21_V_per_m2": 20.1, "asymmetry": 0.36, "isotope": "181Ta", "quadrupole_coupling_size_MHz": 1544, "highest_NQR_line_MHz": 326}, "V": {"Vzz_1e21_V_per_m2": -0.5, "asymmetry": 0.0, "Vzz_axis": "along c (towards a neighbouring Ta)", "isotope": "51V", "quadrupole_coupling_size_MHz": 0.625, "highest_NQR_line_MHz": 0.134}, "Rh": {"Vzz_1e21_V_per_m2": 1.72, "asymmetry": 0.4}}}, "ground_state": {"method": "r²SCAN", "program": "dft", "energy_above_hull_meV_per_atom": 26, "magnetic_order": "none"}, "notes_on_the_results": {"notes": ["By Löwdin's projections, V's d orbitals hold 3.88 electrons, and dxy + dx²−y² − (dxz + dyz)/2 − dz² is −0.49, with z along the axis of Vzz. These counts move charge from anions to cations, so they compare only between sites with like neighbours, and to about 0.03 electron. A positive imbalance makes Vzz more positive, but uneven p orbitals, which aren't counted, often outweigh it.", "At Ta1, Ta2 and Rh, a coarser mesh of k-points may change the gradient by up to a quarter, or by 0.04 × 10²¹ V/m² where it is small."]}, "run_times": {"this_property": ["r²SCAN single point with electric field gradients (8 atoms, 2,816 k-points): 28 s on 16 vCPUs (AMD EPYC).", "r²SCAN single point with electric field gradients (8 atoms, 1,400 k-points): 42 s on 4 vCPUs (AMD EPYC).", "r²SCAN single point (8 atoms, 686 k-points): 34 s on 4 vCPUs (AMD EPYC).", "Together these used 13 vCPU-minutes."]}}